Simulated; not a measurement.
{"formula": "Sr2Ni3AgAs4", "space_group": "P-4m2", "property": "relaxed structure and formation energy", "method": {"name": "r²SCAN", "program": "dft", "known_error": "On compounds other than oxides and halides in our tests, it missed measured formation enthalpies by 0.06 eV per atom and volumes by 1.6% on average. Its competing phases and elements may have used any of our builds. Put on one zero, their energies agreed within 0.13 meV per atom in nine of ten, but about one magnetic run in fifty ended in another state."}, "notes": ["A learned potential took the relaxation's first steps, and DFT finished it. No distortion of lower symmetry was looked for, except any that an order of spins or orbitals brings, so the crystal may be unstable against one.", "The hull is built from a list of measured and predicted phases of these elements, in the same method. Most of those were relaxed by a learned potential and then loosely by DFT, which in a few left the potential's cell as it was.", "In our tests the cohesive energies of 22 transition metals missed by 0.4 eV per atom on average, and a compound carries its elements' errors in proportion.", "The states at the Fermi level are averaged over about 0.1 eV.", "A label such as Ni1 counts that element's sites, in the structure's order.", "Our list of phases has no other structure of this formula, so none was compared."], "structure": {"cell": {"a": 4.299, "c": 9.888}, "sites": [["Sr", "2g", 0, 0.5, 0.2562], ["Ni", "1a", 0, 0, 0], ["Ni", "2g", 0, 0.5, 0.61], ["Ag", "1b", 0.5, 0.5, 0], ["As", "1c", 0.5, 0.5, 0.5], ["As", "1d", 0, 0, 0.5], ["As", "2g", 0, 0.5, 0.8528]], "relaxed_in": "r²SCAN", "before_relaxation": {"source": "a calculated one from the Alexandria database", "space_group": "P-4m2", "cell": {"a": 4.334, "c": 9.982}, "sites": [["Sr", "2g", 0, 0.5, 0.2558], ["Ni", "1a", 0, 0, 0], ["Ni", "2g", 0, 0.5, 0.6111], ["Ag", "1b", 0.5, 0.5, 0], ["As", "1c", 0.5, 0.5, 0.5], ["As", "1d", 0, 0, 0.5], ["As", "2g", 0, 0.5, 0.8522]]}}, "values": {"formation_energy_eV_per_atom": -0.652, "energy_above_hull_meV_per_atom": 50, "cohesive_energy_eV_per_atom": 3.84, "band_gap_eV": 0.0, "states_at_fermi_level_per_eV_per_atom": 0.35, "unenhanced_sommerfeld_coefficient_mJ_per_K2_per_mol_of_atoms": 0.84, "density_g_per_cm3": 6.89, "volume_Å3_per_atom": 18.28, "magnetic_order": "none", "dimensions_of_bonding": 3, "is_polar": false, "nearest_neighbours_Å": {"Ni–As": 2.4, "Ag–As": 2.6, "Sr–As": 3.23}, "neighbours": {"Sr": "8 As at 3.23 Å, 6 Ni at 3.32 Å and 2 Ag at 3.32 Å [1 more As at 3.99 Å]", "Ni1": "4 As at 2.60 Å, 4 Ag at 3.04 Å and 4 Sr at 3.32 Å [NiAs₄ tetrahedron]", "Ni2": "5 As (1 at 2.40 and 4 at 2.41 Å) [distorted NiAs₅ square pyramid]", "Ag": "4 As at 2.60 Å, 4 Ni at 3.04 Å and 4 Sr at 3.32 Å [AgAs₄ tetrahedron]", "As1 and As2": "4 Ni at 2.41 Å and 4 Sr at 3.23 Å", "As3": "3 Ni (1 at 2.40 and 2 at 2.60 Å), 2 Ag at 2.60 Å and 4 Sr at 3.23 Å"}, "shortest_distances_of_other_pairs_Å": {"Ni–Ni": 3.74}, "lowest_mixture_of_other_formulas": [{"formula": "SrNi2As2", "space_group": "I4/mmm", "share_of_atoms": 0.5, "formation_energy_eV_per_atom": -0.729, "structure_is_from": "the Materials Project"}, {"formula": "SrAgAs", "space_group": "P6_3/mmc", "share_of_atoms": 0.3, "formation_energy_eV_per_atom": -0.923, "structure_is_from": "the Materials Project"}, {"formula": "Ni11As8", "space_group": "P4_12_12", "share_of_atoms": 0.136, "formation_energy_eV_per_atom": -0.309, "structure_is_from": "the Materials Project"}, {"formula": "NiAs2", "space_group": "Pnnm", "share_of_atoms": 0.064, "formation_energy_eV_per_atom": -0.28, "structure_is_from": "the Materials Project"}], "energy_above_that_mixture_meV_per_atom": 50}, "notes_on_the_results": {"notes": ["Through its 8 As, Sr shares faces with 4 Sr and 5 Ni, edges with 4 Sr, 2 Ni and 2 Ag, and corners with 4 Sr, 8 Ni and 4 Ag. Through its 4 As, Ni1 shares edges with 4 Sr and 4 Ag, and corners with 8 Sr and 8 Ni (Ni–As–Ni 112 to 124°). Through its 5 As, Ni2 shares faces with 5 Sr, edges with 4 Ni, and corners with 4 Sr, 6 Ni (Ni–As–Ni 124 to 126°) and 2 Ag. Through its 4 As, Ag shares edges with 4 Sr and 4 Ni, and corners with 8 Sr, 4 Ni and 4 Ag (Ag–As–Ag 112°).", "The formation energy is relative to fcc Sr (ferromagnetic in r²SCAN, unlike the real metal; the moments lower that metal by about 8 meV per Sr atom), ferromagnetic fcc Ni, fcc Ag and black As (not its usual form).", "No lower state came from starting with parallel or opposed spins."]}, "run_times": {"relaxation_and_ground_state": ["The learned potential PET-OMat, first guess at the structure, which DFT may not use (10 atoms): 9 s on 4 vCPUs (AMD EPYC).", "r²SCAN single point, 9 runs (10 atoms): from 12 s (192 k-points, light settings) to 32 s (192 k-points, spin-polarised, light settings) on 4 vCPUs (AMD EPYC), summing to 2.9 min.", "r²SCAN single point, 3 runs (20 atoms, spin-polarised, light settings): from 24 s (100 k-points) to 38 s (128 k-points) on 16 vCPUs (AMD EPYC), summing to 86 s.", "r²SCAN relaxation (10 atoms, 196 k-points, 4 steps): 27 s on 4 vCPUs (AMD EPYC).", "r²SCAN single point with band energies (10 atoms, 256 k-points, bands at 126 k-points): 15 s on 16 vCPUs (AMD EPYC).", "Together these used 41 vCPU-minutes."]}}